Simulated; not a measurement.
{"formula": "YFe2Al", "space_group": "Pmma", "property": "magnetocrystalline anisotropy and orbital moments", "method": {"name": "r²SCAN with spin–orbit coupling, in the projected form, by second variation, summed by tetrahedra, without the spins' canting", "program": "dft", "known_error": "On 20 ferromagnetic metals in our tests, given their measured structures and orders, it had the measured easy direction for 16 and the anisotropy constant within a factor of two for 10, but another order can reverse its sign. r²SCAN has no unique form for spins that can tilt. On 60 random magnets with small cells, in the DFT code but with smearing, older PAW data and coarser k-meshes, the spin–orbit part in its multicollinear form, which we trust less, differed from the projected form's by a median of 21%, and had the other sign for 6."}, "notes": ["These values belong to the calculated collinear order, which may well not be the real one, and another order would have others.", "The anisotropy field is 2K/M, the magnetic hardness is √(K/μ₀M²), and the bound on the energy product is for a coercivity as large as that field.", "The anisotropy is for 0 K, and includes the dipolar energy. We haven't tested the orbital moments against measurements.", "An element's sites are numbered as they come in the structure.", "The remaining notes are on the crystal's structure and ground state.", "r²SCAN puts the magnetic metals Cr, Fe and Co too low in energy beside many of their compounds, so one that has been made can seem unstable, most of all where that element is among its competing phases.", "r²SCAN can give a metal moments that are too large, or that the real one lacks, and can choose the wrong order."], "caution": "The crystal's structure or ground state is in some doubt; see the notes after the results.", "values": {"anisotropy_constant_MJ_per_m3": 0.39, "anisotropy_energy_meV_per_magnetic_atom": 0.085, "easy_axis": "c", "hard_axis": "b", "direction_is_clear_of_the_k_point_error": true, "anisotropy_field_T": 1.4, "magnetic_hardness_parameter": 0.98, "bound_on_the_energy_product_kJ_per_m3": 101, "spin_magnetisation_T": 0.71, "orbital_moments_μB": {"spins along c": {"Y": -0.002, "Fe1": 0.05, "Fe2": 0.047, "Al": -0.001}, "spins along a": {"Y": -0.004, "Fe1": 0.045, "Fe2": 0.046, "Al": -0.003}}}, "structure": {"cell": {"a": 5.029, "b": 3.969, "c": 6.954}, "sites": [["Y", "2e", 0.25, 0, 0.3142], ["Fe", "2b", 0, 0.5, 0], ["Fe", "2e", 0.25, 0, 0.9047], ["Al", "2f", 0.25, 0.5, 0.6715]], "relaxed_in": "r²SCAN", "starting_structure": "a calculated one, made by putting other elements into a structure from the Materials Project or the Crystallography Open Database and relaxing it with the learned potential PET-OMat"}, "ground_state": {"method": "r²SCAN", "program": "dft", "energy_above_hull_meV_per_atom": 3, "magnetic_order": "ferromagnetic", "kind_of_order_is_decided_in_this_method": false}, "notes_on_the_results": {"notes": ["Spin–orbit coupling is added to the collinear state by second variation. In r²SCAN the spin moments within atomic spheres are Y −0.17, Fe1 2.49, Fe2 2.51, Al −0.08 μB.", "The easiest direction is c. Spins along a cost 0.085 meV per magnetic atom more, and along b, the hardest, 0.290. The barrier between the first two is K = 0.390 MJ/m³, to within about 0.010 from the k-points and how they are summed.", "In meV per magnetic atom, the energy along a less that along c is made of +0.176 from spin–orbit coupling in second variation with smearing, −0.002 from removing the smearing and −0.090 from the dipolar fields between the atoms (without a sample's shape). Half the change in each element's spin–orbit energy is Y −0.004, Fe +0.177, Al +0.001. That splits what two elements cause together equally between them, and would add up to the first part if second order were exact.", "Orbital moments are means over a site's atoms, projected on orthogonalised (Löwdin) atomic orbitals, in second variation, and positive where parallel to the atom's spin.", "The dipolar part is summed over the spin density of the run without spin–orbit coupling. It leaves out each atom's field on itself, taking an atom to be all the points that lie nearest to it. With touching spheres as the atoms, it would be −0.089 meV per magnetic atom, in place of −0.090.", "In its projected form, r²SCAN sees the spin density only along the direction that is being tested, so a tilt of the spins away from that direction has no exchange field. Symmetry lets the spins cant when they lie along some of these directions. The projected form leaves out the energy of that canting, which can exceed the whole anisotropy, and reverse its sign.", "The finest k-mesh has 2,880 points. The directions' energies are summed on it by tetrahedra, which have no smearing but converge more slowly with the k-mesh. The density, the spin and orbital moments and the elements' shares have a Gaussian smearing of 0.1 eV. The PAW data and the cutoff, of 561 eV, are the defaults of the DFT code.", "The remaining notes are on the crystal's structure and ground state.", "The magnetic order is undecided, since the lowest states are too close to rank with confidence."]}, "run_times": {"this_property": ["r²SCAN single point (8 atoms, 360 k-points, spin-polarised): 34 s on 4 vCPUs (Intel Xeon).", "NumPy and SciPy, dipolar sum over the spin density: 4 s on 4 vCPUs (Intel Xeon).", "r²SCAN single point with force-theorem magnetic anisotropy, continued from the converged state (8 atoms, 360 k-points, 2,880-point k-mesh for the non-self-consistent bands, spin-polarised): 5.1 min on 4 vCPUs (Intel Xeon).", "Together these used 23 vCPU-minutes."]}}